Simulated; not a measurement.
{"formula": "Ca2MgIr2Sn3", "space_group": "Cm", "property": "plasma frequency and Fermi velocity", "method": {"name": "r²SCAN", "program": "The DFT code and BoltzTraP2 26.3.1", "known_error": "In our tests on 28 metals, its plasma frequencies missed the measured ones by 13% in the median and were mostly too high, most of all in the magnets Fe and FeSn, at 1.7 and 2.6 times the measured."}, "notes": ["BoltzTraP2 interpolated the bands from 845 irreducible k-points. The sums over the Fermi surface are at 300 K, without spin–orbit coupling. The plasma frequency is Drude's, unscreened. All electrons are taken to have one mean free path λ, which isn't calculated. Correlations that make electrons heavier are left out."], "values": {"plasma_frequency_eV": 3.76, "rms_fermi_velocity_1e5_m_per_s": 5.41, "resistivity_times_mean_free_path_1e-16_ohm_m2": 19.7, "lowest_plasma_frequency_eV": 2.91, "highest_plasma_frequency_eV": 4.61, "resistivity_times_mean_free_path_along_best_axis_1e-16_ohm_m2": 13.5, "resistivity_times_mean_free_path_along_worst_axis_1e-16_ohm_m2": 29.3}, "structure": {"cell": {"a": 10.621, "b": 4.377, "c": 7.647, "beta": 90.49}, "sites": [["Ca", "2a", 0, 0, 0], ["Ca", "2a", 0.1323, 0, 0.5022], ["Mg", "2a", 0.4094, 0, 0.3038], ["Ir", "2a", 0.2799, 0, 0.9929], ["Ir", "2a", 0.8539, 0, 0.5104], ["Sn", "2a", 0.4212, 0, 0.6962], ["Sn", "2a", 0.7132, 0, 0.8049], ["Sn", "2a", 0.722, 0, 0.2064]], "relaxed_in": "r²SCAN", "starting_structure": "a calculated one from the Open Quantum Materials Database"}, "ground_state": {"method": "r²SCAN", "program": "dft", "energy_above_hull_meV_per_atom": 0, "magnetic_order": "none"}, "notes_on_the_results": {"notes": ["The plasma frequency is 4.61 eV along b, 3.57 at 3° from the normal to the ab plane and 2.91 at 3° from a, with a root mean square of 3.76. On their own k-mesh, these sums have 0.41 states per eV and atom at the Fermi level.", "The resistivity times λ is 13.5 × 10⁻¹⁶ Ω m² along b, 22.8 at 3° from the normal to the ab plane and 29.3 at 3° from a, with a harmonic mean of 19.7."]}, "run_times": {"this_property": ["r²SCAN single point with band energies, 5 runs (8 atoms, 240 k-points): from 15 s (bands at 124 k-points) to 40 s (bands at 845 k-points) on 16 vCPUs (AMD EPYC), summing to 2.0 min.", "BoltzTraP2, band interpolation and Boltzmann transport, 3 runs (8 atoms, 5 bands): from 7 s (124 irreducible k-points) to 12 s (357 irreducible k-points) on 4 vCPUs (Intel Xeon), summing to 27 s.", "Together these used 35 vCPU-minutes."]}}